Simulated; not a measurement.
{"formula": "Tm6Zn23", "space_group": "Fm-3m", "property": "Bader charges", "method": {"name": "r²SCAN, with Bader's analysis of the density", "program": "our DFT code", "known_error": "In our tests on ten compounds of lanthanides with 4f in the core, our DFT code's charge on the lanthanide was 0.03 to 0.08 e higher than VASP's, and no other element's differed by more."}, "notes": ["Sites are numbered by element in the order of the structure's list, and are given only where an element's atoms differ by 0.05 e or more.", "A Bader charge is not an oxidation state: in a salt it's usually smaller, and in an alloy it also counts how the atoms share the space.", "Our own script averages the atoms' charges, and gives any maximum of the density on a bond between two like atoms of a non-metal or metalloid to those atoms.", "Electrons between the atoms, as in an electride, count as an atom's unless the density has a maximum there.", "The remaining notes are on the crystal's structure and ground state.", "Tm is calculated as trivalent, with its 4f electrons held in the core, so their moment and levels are left out. Its PAW file is pslibrary's, regenerated with an added f projector that was set by agreement with VASP."], "structure": {"cell": {"a": 12.437}, "sites": [["Tm", "24e", 0.2946, 0, 0], ["Zn", "4a", 0, 0, 0], ["Zn", "24d", 0, 0.25, 0.25], ["Zn", "32f", 0.1229, 0.1229, 0.1229], ["Zn", "32f", 0.3288, 0.3288, 0.3288]], "relaxed_in": "r²SCAN", "starting_structure": "a calculated one from the Materials Project"}, "values": {"mean_charges_e": {"Tm": 1.38, "Zn": -0.35}, "charges_of_unlike_sites_e": {"Zn1": -0.07, "Zn2": -0.38, "Zn3": -0.23, "Zn4": -0.49}, "mean_basin_volumes_Å3": {"Tm": 17.8, "Zn": 16.2}, "electrons_outside_the_atoms_per_formula_unit": 0.17}, "ground_state": {"method": "r²SCAN", "program": "our DFT code", "energy_above_hull_meV_per_atom": 13, "magnetic_order_without_4f_moments": "none"}, "notes_on_the_results": {"notes": ["The density has maxima away from the nuclei, whose 0.17 electrons per formula unit belong to no atom."]}, "run_times": {"this_property": ["Our DFT code, r²SCAN single point with Bader charges (29 atoms, 6×6×6 k-mesh): 27 s on 16 vCPUs (AMD EPYC)."]}}